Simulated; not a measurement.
{"step": "MoOCl4* → MoCl4* + O*", "face": "tetragonal MoSi₂(110)", "about": "Part of a network of reactions for the thermal atomic layer deposition of MoSi2 on itself. The slab was cut from the crystal at rev-vdW-DF2's lattice (a = 3.215, c = 7.867 Å), and is 6.8 Å thick, with its lowest 50% of atoms held and Mo and Si outermost. In rev-vdW-DF2 its surface energy is 8% above that of the lowest face that was tried, (112), at chemical potentials midway between those of the film's equilibria with its two neighbouring solids. In rev-vdW-DF2's tests of this slab with Cl, CO and an adatom, a finer k-mesh than the energies' moved an energy of adsorption by up to 0.005 eV (0.2%), a wider cell (where the site was the same) by 0.007 eV (0.3%), and more held layers by 0.04 eV (2.1%), where the percentages are of those energies' mean size. The film is taken to be this form of the crystal, though it may grow in another, or be amorphous.", "method": "Plane-wave PAW DFT in our DFT code. rev-vdW-DF2 made the structures and vibrations, from starts that learned potentials proposed, and r²SCAN+rVV10, optB88-vdW and RPBE are single points on those structures. optB88-vdW is close kin to rev-vdW-DF2, so their agreement shows little, and RPBE has no dispersion, so it binds large fragments too weakly. A star marks what is adsorbed. Each fragment is alone in its cell on a clean face, where a film that grows is crowded and rough. Energies are electronic, with no zero-point energy unless they say so. The slab is Mo28Si56, with its lowest 42 atoms held, in a cell of 1.25 nm² by 25 Å, with a dipole correction. Its k-mesh is 2×2 shifted for structures and 3×3 for energies, which are extrapolated from a Gaussian smearing of 0.2 eV. Each energy had a search for lower electronic states. rev-vdW-DF2's also tested for a magnet, and the other methods have spin only where it found one. Wavenumbers are with the slab held still, so by the reduced mass the stretch of a bond to one of its atoms is too low, by up to about half where that atom is much the lighter. Reactants and products are each at their lowest found, and apart, from runs that aren't among those timed here. For a metal complex that any cycle doses, a whole silane, H2, O2, O3 and N2O, that is only among the forms in which it lands from the gas. Free molecules and solids were relaxed in rev-vdW-DF2 too, in cells and meshes of their own, and each method has one cutoff for them and the slab. Atoms count as bonded within 1.22 times the sum of their covalent radii plus 0.1 Å, and hollows of different stacking aren't told apart.", "search": "The learned potential PET-MAD began 18 scans and 40 guesses with the bonds half made, and refined the lowest, which it also tried at 24 other places. Another learned potential climbed from 32 copies of the lowest tops. DFT tried 2 of the lowest paths, and a lower one may exist. Moves between sites and conformers are taken to be faster than the step. One calculator jumped between all these structures, which is the likely cause of any warning on its trajectory's energy.", "known_errors": ["Against 15 barriers of small molecules on Ru, Rh, Ir and NiAl, derived from measurements (three are those of functionals that match molecular beams, one of them RPBE), the mean absolute error was 0.41 eV (46% of the mean size) in rev-vdW-DF2, 0.50 (55%) in r²SCAN+rVV10, 0.35 (39%) in optB88-vdW and 0.16 (18%) in RPBE. On average rev-vdW-DF2 put the 7 from the gas 0.56 eV (77%) too low, the 5 splittings on the surface 0.29 eV (31%) too low and the 3 recombinations 0.28 eV (22%) too high. In rev-vdW-DF2, 29 differences between them of over 0.2 eV (0.87 on average) were 58% off, and 86% had the right sign. So rev-vdW-DF2 missed our pass mark (0.2 eV and 25%, with differences under 50% off and 85% right in sign). RPBE met it. Trends between faces are barely tested. No measured case had a halogen, a precursor or a large ligand, or was on Mo or a silicide.", "In all 26 whole reactions that were checked against tabulated enthalpies (of metal halides, carbonyls and RuO₄), all four methods put the way from the gaseous precursor to the film too far uphill, by a mean 1.6 to 1.9 eV a molecule (47% to 57% of the mean size). Their spread doesn't show this error, and how it's shared among the steps is unknown.", "A random 162 steps were searched again on PET-MAD alone, about three times as hard and from another seed. In rev-vdW-DF2 its top was over 0.1 eV lower (about 14% of a typical barrier) in 24, and that much higher in 11. Only 10 of the lower ones were converged saddles that lead to the products, and those were at most 0.5 eV lower.", "As a test of the program alone, VASP made r²SCAN+rVV10 single points on the same structures for 1099 steps of smaller fragments without spin. Its barriers differed from our DFT code's by a mean 0.004 eV (0.6% of their mean size), and by at most 0.03."], "outcome": "The top is a saddle that was converged on DFT's forces, with a negative curvature along its mode. DFT relaxations from its two sides gave the structures before and after it. Those could stop at 0.05 eV/Å, so either may be a shelf and no true minimum.", "top_above_the_reactants_eV": {"r²SCAN+rVV10": 0.55, "optB88-vdW": 0.7, "RPBE": 0.8}, "top_above_the_free_molecule_eV": {"rev-vdW-DF2": -4.24, "r²SCAN+rVV10": -4.62, "optB88-vdW": -4.23, "RPBE": -2.24, "range": "2.38 eV, 62% of their mean size (0.39 eV without RPBE)", "signs": "agree"}, "reaction_energy_eV": {"rev-vdW-DF2": -0.81, "r²SCAN+rVV10": -1.09, "optB88-vdW": -0.8, "RPBE": -0.66, "range": "0.43 eV, 51% of their mean size (0.29 eV without RPBE)", "signs": "agree"}, "rates": {"about": "By transition-state theory, at kT/h over the highest in free energy of the top and the two sides, with no tunnelling, diffusion or count of equivalent paths. Where two fragments meet, a constant is per site, and is to be multiplied by both coverages. The adsorbate's atoms vibrate harmonically on a rigid slab, with imaginary modes and those under 50 cm⁻¹ raised to that, which understates the entropy of what is loosely bound.", "°C": [200, 300, 400], "forward": {"rev-vdW-DF2_zero_point_change_to_the_top_eV": -0.02, "rev-vdW-DF2_prefactor_over_the_top_at_300_°C_per_s": "5.6e+12", "log10_rate_constant_per_s": {"rev-vdW-DF2": [5.3, 6.6, 7.6], "r²SCAN+rVV10": [7.1, 8.1, 8.8], "optB88-vdW": [5.4, 6.7, 7.6], "RPBE": [4.4, 5.9, 6.9], "range": [2.7, 2.2, 1.9], "range_without_RPBE": [1.8, 1.5, 1.2]}}, "backward": {"rev-vdW-DF2_zero_point_change_to_the_top_eV": -0.01, "rev-vdW-DF2_prefactor_over_the_top_at_300_°C_per_s": "6.8e+12", "log10_rate_constant_per_s": {"rev-vdW-DF2": [-3.3, -0.4, 1.5], "r²SCAN+rVV10": [-4.5, -1.5, 0.7], "optB88-vdW": [-3.1, -0.3, 1.7], "RPBE": [-2.6, 0.1, 2.0], "range": [1.9, 1.6, 1.3], "range_without_RPBE": [1.4, 1.2, 1.0]}}, "from_the_gas": {"about": "Of an ideal gas that is trapped at every collision, and then either leaves or takes this step, on 15 sites a nm².", "collisions_per_site_and_s_at_10_Pa": [5100.0, 4600.0, 4300.0], "log10_chance_per_collision": {"rev-vdW-DF2": [0.0, 0.0, 0.0], "r²SCAN+rVV10": [0.0, 0.0, 0.0], "optB88-vdW": [0.0, 0.0, 0.0], "RPBE": [0.0, 0.0, 0.0], "range": [0.0, 0.0, 0.0], "range_without_RPBE": [0.0, 0.0, 0.0]}}}, "in_rev-vdW-DF2": {"apart": {"MoOCl4*": "Mo to 2 Mo and 2 Si; Cl to 1 Mo; Cl to 1 Mo and 1 Si (×2); O to 1 Mo", "MoCl4*": "Mo to 2 Mo and 2 Si; Cl to 1 Mo (×4)", "O*": "O to 1 Mo and 2 Si"}, "along_the_path": {"before": {"eV_against_the_top_on_the_structures_mesh": -0.67, "parting_Mo1–O6_Å": 2.18, "bonded": "Mo to 2 Mo and 2 Si; Cl to 1 Mo (×2); Cl to 1 Mo and 1 Si; O to 1 Mo and 1 Si"}, "top": {"eV_against_the_top_on_the_structures_mesh": 0.0, "parting_Mo1–O6_Å": 3.1, "bonded": "Mo to 2 Mo and 2 Si; Cl to 1 Mo and 1 Si (×2); Cl to 1 Mo; O to 1 Mo and 2 Si"}, "after": {"eV_against_the_top_on_the_structures_mesh": -0.85, "parting_Mo1–O6_Å": 4.67, "bonded": "Mo to 2 Mo and 2 Si; Cl to 1 Mo (×3); Cl to 1 Mo and 1 Si; O to 1 Mo and 2 Si"}}, "at_the_top": {"bonds_to_the_slab_Å": {"Mo1–Si(s)": [2.49, 2.52], "Mo1–Mo(s)": [2.9, 3.14], "Cl2–Mo(s)": [2.68], "Cl2–Si(s)": [2.71], "Cl3–Mo(s)": [2.48], "Cl5–Si(s)": [2.66], "Cl5–Mo(s)": [2.71], "O6–Si(s)": [1.74, 2.07], "O6–Mo(s)": [2.13]}, "own_bonds_Å": {"Mo1–Cl2": 2.55, "Mo1–Cl3": 2.41, "Mo1–Cl4": 2.3, "Mo1–Cl5": 2.63}, "bader_charge_e": -2.43, "bader_charges_e": {"Mo1": 1.06, "Cl2": -0.52, "Cl3": -0.52, "Cl4": -0.49, "Cl5": -0.54, "O6": -1.43}, "work_function_eV": {"clean": 4.45, "with_it": 5.33}, "d_band_centre_of_the_bonded_atoms_when_clean_eV": -0.11, "moment_of_the_cell_μB": 0.48, "largest_move_of_a_slab_atom_Å": 0.22, "wavenumbers_cm-1": "102i 48 73 80 89 130 143 151 163 171 189 216 219 226 283 375 394 516", "structure_Å": "Mo1 0.00 0.00 1.96; Cl2 0.67 -2.44 2.29; Cl3 -2.29 -0.57 2.45; Cl4 1.15 0.39 3.91; Cl5 -0.87 2.46 2.29; O6 2.94 -0.55 1.14; Si(s) -0.59 1.32 -0.10; Si(s) 0.15 -1.34 -0.13; Mo(s) -2.32 -0.73 -0.03; Mo(s) 1.88 0.83 -0.09; Mo(s) 1.06 -3.71 -0.04; Mo(s) -1.48 3.69 -0.04; Si(s) 2.89 -1.90 0.05; Si(s) 4.54 0.21 0.07"}}, "doubts": ["Some of these results are doubtful; see the notes after them."], "notes_on_the_results": {"doubts": ["On PET-MAD the molecule broke as it landed in 44 of 112 tries, so it probably also has a faster way to split than this one."]}, "run_times": ["a search for a fragment's poses with the learned potential PET-MAD (90 atoms): 1,069 s on 16 vCPUs (Intel Xeon).", "a search for a step's saddles with the learned potential PET-MAD (90 atoms): 1,664 s on 16 vCPUs (Intel Xeon).", "rev-vdW-DF2 search for a saddle and its ends in our DFT code, with the learned potential PET-MAD choosing the steps, 2 runs (90 atoms): 968 to 972 s each on 16 vCPUs (AMD EPYC).", "rev-vdW-DF2 relaxation of a slab in our DFT code (84 atoms): 23 s on 16 vCPUs (AMD EPYC).", "rev-vdW-DF2 single point on a slab in our DFT code, with a search for lower electronic states, 3 runs (84 to 90 atoms): 23 to 562 s each on 16 vCPUs (AMD EPYC, Intel Xeon).", "r²SCAN+rVV10 single point on a slab in our DFT code, with a search for lower electronic states, 2 runs (84 to 90 atoms): 89 to 617 s each on 16 vCPUs (AMD EPYC, Intel Xeon).", "optB88-vdW single point on a slab in our DFT code, with a search for lower electronic states, 2 runs (84 to 90 atoms): 34 to 388 s each on 16 vCPUs (AMD EPYC, Intel Xeon).", "RPBE single point on a slab in our DFT code, with a search for lower electronic states, 2 runs (84 to 90 atoms): 37 to 583 s each on 16 vCPUs (AMD EPYC, Intel Xeon).", "searches for saddles and their ends with a learned potential, and not DFT (90 atoms): 24 s on one shared H100.", "rev-vdW-DF2 force constants of an adsorbate by finite differences in our DFT code (90 atoms): 1,656 s on 16 vCPUs (AMD EPYC)."]}